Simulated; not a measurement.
{"formula": "La3Au9Ga2", "space_group": "Immm", "property": "relaxed structure and formation energy", "method": {"name": "r²SCAN", "program": "our DFT code", "known_error": "On alloys and other crystals with few anions or none in our tests, it missed measured formation enthalpies by 0.05 eV per atom and volumes by 1.5% on average. Its competing phases and elements may have used any of our builds. Put on one zero, their energies agreed within 0.13 meV per atom in nine of ten, but about one magnetic run in fifty ended in another state."}, "notes": ["The values with spin–orbit coupling rest on a further run, with no atom moved. All the others leave it out. In our tests on six compounds, our DFT code and VASP differed by 0.01 eV per atom on average in the coupling's effect on the formation energy.", "The hull is built from a list of measured and predicted phases of these elements, in the same method. Most of those were relaxed by a learned potential and then loosely by DFT, which in a few left the potential's cell as it was.", "In our tests the cohesive energies of 22 transition metals missed by 0.4 eV per atom on average, and a compound carries its elements' errors in proportion.", "The states at the Fermi level are averaged over about 0.1 eV.", "A label such as La1 counts that element's sites, in the structure's order.", "The formation energy is relative to double hcp La, fcc Au and α-Ga.", "Our list of phases has no other structure of this formula, so none was compared."], "structure": {"cell": {"a": 4.55, "b": 10.205, "c": 13.01}, "sites": [["La", "2a", 0, 0, 0], ["La", "4i", 0, 0, 0.305], ["Au", "2d", 0.5, 0, 0.5], ["Au", "8l", 0, 0.2833, 0.1269], ["Au", "8l", 0, 0.3665, 0.3394], ["Ga", "4h", 0, 0.2079, 0.5]], "relaxed_in": "r²SCAN", "before_relaxation": {"source": "a calculated one from the Alexandria database", "space_group": "Immm", "cell": {"a": 4.47, "b": 10.479, "c": 13.229}, "sites": [["La", "2a", 0, 0, 0], ["La", "4i", 0, 0, 0.3025], ["Au", "2d", 0.5, 0, 0.5], ["Au", "8l", 0, 0.2882, 0.1303], ["Au", "8l", 0, 0.369, 0.3438], ["Ga", "4h", 0, 0.2006, 0.5]]}}, "values": {"formation_energy_eV_per_atom": -0.663, "energy_above_hull_meV_per_atom": 74, "cohesive_energy_eV_per_atom": 4.11, "band_gap_eV": 0.0, "states_at_fermi_level_per_eV_per_atom": 0.53, "unenhanced_sommerfeld_coefficient_mJ_per_K2_per_mol_of_atoms": 1.25, "density_g_per_cm3": 12.8, "volume_Å3_per_atom": 21.58, "magnetic_order": "none", "formation_energy_with_spin_orbit_eV_per_atom": -0.679, "band_gap_with_spin_orbit_eV": 0.0, "states_at_fermi_level_with_spin_orbit_per_eV_per_atom": 0.53, "dimensions_of_bonding": 3, "is_polar": false, "nearest_neighbours_Å": {"Au–Ga": 2.64, "Au–Au": 2.73, "La–Au": 3.25}, "neighbours": {"La1": "12 Au (4 at 3.33 and 8 at 3.38 Å), 4 Ga at 3.75 Å and 2 La at 3.97 Å", "La2": "14 Au at 3.25 to 3.77 Å, 2 Ga at 3.31 Å and 1 La at 3.97 Å", "Au1": "4 Au at 2.76 Å, 4 Ga at 3.11 Å and 4 La at 3.41 Å", "Au2": "5 Au (4 at 2.76 to 2.89 and 1 at 3.30 Å), 2 Ga at 2.81 Å and 4 La (2 at 3.29, 1 at 3.33 and 1 at 3.71 Å)", "Au3": "1 Ga at 2.64 Å, 4 Au (1 at 2.73, 2 at 2.78 and 1 at 2.89 Å) and 5 La (2 at 3.25, 2 at 3.38 and 1 at 3.77 Å)", "Ga": "8 Au (2 at 2.64, 4 at 2.81 and 2 at 3.11 Å) and 4 La (2 at 3.31 and 2 at 3.75 Å)"}, "lowest_mixture_of_other_formulas": [{"formula": "La14Au51", "space_group": "P-6", "share_of_atoms": 0.516, "formation_energy_eV_per_atom": -0.712, "structure_is_from": "the Materials Project"}, {"formula": "LaAu2Ga2", "space_group": "P4/nmm", "share_of_atoms": 0.357, "formation_energy_eV_per_atom": -0.76, "structure_is_from": "Alexandria"}, {"formula": "LaAu3", "space_group": "P2_1/m", "share_of_atoms": 0.127, "formation_energy_eV_per_atom": -0.774, "structure_is_from": "our own calculations"}], "energy_above_that_mixture_meV_per_atom": 74}, "notes_on_the_results": {"notes": ["DFT reaches this structure both by itself and after a learned potential has taken the relaxation's first steps. No distortion of lower symmetry was looked for, except any that an order of spins or orbitals brings, so the crystal may be unstable against one.", "No lower state came from starting with parallel or opposed spins."]}, "run_times": {"relaxation_and_ground_state": ["The learned potential PET-MAD, first guess at the structure, which DFT may not use (14 atoms): 13 s on 4 vCPUs (AMD EPYC).", "Our DFT code, r²SCAN single point, 5 runs (14 atoms): from 21 s (144 k-points, light settings) to 35 s (45 k-points, spin-polarised) on 4 vCPUs (Intel Xeon), summing to 2.3 min.", "Our DFT code, r²SCAN single point, 10 runs: from 13 s (14 atoms, 135 k-points, spin-polarised, light settings) to 58 s (28 atoms, 72 k-points, spin-polarised, light settings) on 16 vCPUs, summing to 4.1 min.", "Our DFT code, r²SCAN relaxation, 2 runs (14 atoms, 135 k-points): 12 s (2 steps) and 41 s (9 steps) on 16 vCPUs (Intel Xeon).", "Our DFT code, r²SCAN relaxation (14 atoms, 48 k-points, 4 steps): 35 s on 4 vCPUs (Intel Xeon).", "Our DFT code, r²SCAN single point with band energies (14 atoms, 135 k-points, bands at 148 k-points): 22 s on 16 vCPUs (Intel Xeon).", "Our DFT code, r²SCAN single point with density of states (14 atoms, 81 k-points, 648-point k-mesh for the density of states): 22 s on 16 vCPUs (Intel Xeon).", "Our DFT code, r²SCAN+SOC single point with density of states (14 atoms, 81 k-points, 648-point k-mesh for the density of states): 96 s on 16 vCPUs (Intel Xeon).", "Together these used 2.2 vCPU-hours."]}}